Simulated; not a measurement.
{"formula": "GeSe", "space_group": "Pnma", "property": "the electronic and static permittivities, Born charges and optical vibrations at Γ", "method": {"name": "the dielectric response, starting from the crystal as relaxed in r²SCAN+D3", "program": "our DFT code", "run_in": "r²SCAN+D3", "as_run": ["Our DFT code calculated the response to a field and the vibrations at Γ by perturbation theory in r²SCAN+D3, for the relaxed crystal. The k-mesh may be coarse for the vibrations. It wasn't refined further, since a small error in their forces would change the static permittivity by under 4%."], "by_quantity": ["birefringence: r²SCAN+D3, of the electrons alone, at long wavelengths; in size", "refractive index: r²SCAN+D3, of the electrons alone, at long wavelengths"], "in_general": "Perturbation theory gives the electronic permittivity and, except in most magnets, the Born charges. Where it can't take the ground state's functional, another stands in. Harmonic vibrations give the ions' part. Against measurements, r²SCAN's electronic permittivity was typically 5% off (HSE06's 2%), at worst 31% high or 66% low, and the top frequency 3%. Across 120 crystals, r²SCAN's static permittivity was typically 4% off below 20, and 21% above. Our DFT code gives the electrons' response and force constants. A repeat uses VASP. Our own scripts take slopes where runs give only forces or Berry phases, impose symmetry and sum rules, find the modes, and apply Gonze and Lee's formulas.", "caveats": ["In our tests r²SCAN's ε∞ was 7% above measurement in GaAs, but 29% in Cu₂O, whose band edge has d states."]}, "caution": "Some of these results are doubtful; see the notes after them.", "values": {"electronic_permittivity": 12.19, "static_permittivity": 18.1, "refractive_index": 3.491, "birefringence": 0.19, "lowest_optical_vibration_at_Γ_in_cm⁻¹": 33, "highest_vibration_at_Γ_without_the_longitudinal_shift_in_cm⁻¹": 238, "highest_vibration_at_Γ_with_the_longitudinal_shift_in_cm⁻¹": 238}, "structure": {"cell": {"a": 11.006, "b": 3.79, "c": 4.591}, "sites": [["Ge", "4c", 0.1252, 0.25, 0.1188], ["Se", "4c", 0.3513, 0.25, 0.9886]], "relaxed_in": "r²SCAN+D3", "starting_structure": "a measured one from the Crystallography Open Database"}, "notes_on_the_results": {"notes": ["Our DFT code calculated the response to a field and the vibrations at Γ by perturbation theory in r²SCAN+D3, for the relaxed crystal. The k-mesh may be coarse for the vibrations. It wasn't refined further, since a small error in their forces would change the static permittivity by under 4%.", "Electronic permittivity ε∞, with the ions held: 11.61 along a, 12.94 along b and 12.01 along c, with a mean of 12.19. Well below the gap and above the vibrations, the mean gives a refractive index of 3.491, and the birefringence is 0.190. Light that passes straight through the layers has indices of 3.466 and 3.597, which differ by 0.131. In r²SCAN+D3, whose gaps are usually too narrow, the least direct gap is only 1.08 eV, so the index and the figures that follow from it may be too large. In our tests r²SCAN's ε∞ was 7% above measurement in GaAs, but 29% in Cu₂O, whose band edge has d states.", "Born charges in e, as means over directions: Ge +2.51 (principal values +1.94, +2.73 and +2.87), Se −2.51 (principal values −3.15, −2.87 and −1.52).", "Static permittivity, with the ions free and the cell held: 16.1 along a, 21.0 along b and 17.0 along c, with a mean of 18.1. For a field straight across the layers it is 16.1. Of the 5.88 that the ions add to the mean, 2.70 comes from the vibration at 166 cm⁻¹ (kinetic energy 52% Ge and 48% Se), 1.09 from that at 204 cm⁻¹ (53% Ge and 47% Se) and 1.03 from that at 192 cm⁻¹ (51% Se and 49% Ge). The lowest vibration that adds 0.1 or more is at 81 cm⁻¹ (54% Se and 46% Ge), and adds 0.28. The polar vibrations' mean frequency, weighted by what each adds and taken over inverse squares, is 157 cm⁻¹.", "Optical vibrations at Γ, without the longitudinal shift, run from 33 to 238 cm⁻¹, and number 21. The lowest one's kinetic energy is 51% Se and 49% Ge, and the highest one's 51% Ge and 49% Se. With the field that a long polar wave brings, the polar vibrations reach 233 cm⁻¹ at most, so the highest frequency is still the 238 of one that isn't polar."], "on_the_method": {"caveats": ["In r²SCAN+D3, whose gaps are usually too narrow, the least direct gap is only 1.08 eV, so the index and the figures that follow from it may be too large.", "D3's coefficients change steeply with this crystal's size, which may have given it a false cell, energy, modulus or magnetic order."]}}, "run_times": {"this_calculation": ["Our DFT code, r²SCAN+D3 DFPT Γ-point phonons, permittivity and Born charges with their ground state (8 atoms, 120 k-points, 1,440-point non-uniform k-mesh for the field's response in a reduced basis): 10 min on 16 vCPUs (AMD EPYC)."]}}